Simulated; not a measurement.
{"formula": "BaLa3Ru", "space_group": "Pmmm", "property": "relaxed structure and formation energy", "method": {"name": "r²SCAN", "program": "dft", "known_error": "On alloys and other crystals with few anions or none in our tests, it missed measured formation enthalpies by 0.05 eV per atom and volumes by 1.5% on average. Its competing phases and elements may have used any of our builds. Put on one zero, their energies agreed within 0.13 meV per atom in nine of ten, but about one magnetic run in fifty ended in another state."}, "notes": ["A learned potential took the relaxation's first steps, and DFT finished it. No distortion of lower symmetry was looked for, except any that an order of spins or orbitals brings, so the crystal may be unstable against one.", "The hull is built from a list of measured and predicted phases of these elements, in the same method. Most of those were relaxed by a learned potential and then loosely by DFT, which in a few left the potential's cell as it was.", "In our tests the cohesive energies of 22 transition metals missed by 0.4 eV per atom on average, and a compound carries its elements' errors in proportion.", "The states at the Fermi level are averaged over about 0.1 eV.", "A label such as La1 counts that element's sites, in the structure's order.", "The formation energy is relative to bcc Ba, double hcp La and hcp Ru.", "Our list of phases has no other structure of this formula, so none was compared."], "structure": {"cell": {"a": 4.232, "b": 5.666, "c": 8.415}, "sites": [["Ba", "1a", 0, 0, 0], ["La", "1c", 0, 0, 0.5], ["La", "2t", 0.5, 0.5, 0.277], ["Ru", "1g", 0, 0.5, 0.5]], "relaxed_in": "r²SCAN", "before_relaxation": {"source": "a calculated one from the Open Quantum Materials Database", "space_group": "Pmmm", "cell": {"a": 4.19, "b": 5.7, "c": 8.275}, "sites": [["Ba", "1a", 0, 0, 0], ["La", "1c", 0, 0, 0.5], ["La", "2t", 0.5, 0.5, 0.2707], ["Ru", "1g", 0, 0.5, 0.5]]}}, "values": {"formation_energy_eV_per_atom": -0.159, "energy_above_hull_meV_per_atom": 59, "cohesive_energy_eV_per_atom": 4.18, "band_gap_eV": 0.0, "states_at_fermi_level_per_eV_per_atom": 1.18, "unenhanced_sommerfeld_coefficient_mJ_per_K2_per_mol_of_atoms": 2.79, "density_g_per_cm3": 5.39, "volume_Å3_per_atom": 40.35, "magnetic_order": "none", "dimensions_of_bonding": 3, "is_polar": false, "nearest_neighbours_Å": {"La–Ru": 2.83, "Ba–La": 4.21}, "neighbours": {"Ba": "10 La (2 at 4.21 and 8 at 4.24 Å) and 2 Ba at 4.23 Å [cuboctahedron]", "La1": "2 Ru at 2.83 Å (180° apart), 8 La at 4.00 Å and 2 Ba at 4.21 Å", "La2": "2 Ru at 2.83 Å (97° apart), 7 La (1 at 3.75, 4 at 4.00 and 2 at 4.23 Å) and 4 Ba at 4.24 Å", "Ru": "6 La at 2.83 Å [octahedron, angles 83 to 97°]"}, "lowest_mixture_of_other_formulas": [{"formula": "La4Ru", "space_group": "I4_1/amd", "share_of_atoms": 0.5, "formation_energy_eV_per_atom": -0.244, "structure_is_from": "Alexandria"}, {"formula": "La2Ru", "space_group": "Pnma", "share_of_atoms": 0.3, "formation_energy_eV_per_atom": -0.319, "structure_is_from": "OQMD"}, {"formula": "Ba", "share_of_atoms": 0.2}], "energy_above_that_mixture_meV_per_atom": 59}, "notes_on_the_results": {"notes": ["No lower state came from starting with parallel or opposed spins."]}, "run_times": {"relaxation_and_ground_state": ["The learned potential PET-MAD, first guess at the structure, which DFT may not use (5 atoms): 14 s on 4 vCPUs (AMD EPYC).", "r²SCAN single point, 16 runs: from 9 s (5 atoms, 200 k-points, light settings) to 1.9 min (10 atoms, 96 k-points, spin-polarised, light settings) on 4 vCPUs (AMD EPYC), summing to 10 min.", "r²SCAN single point (10 atoms, 90 k-points, spin-polarised, light settings): 10 s on 16 vCPUs (AMD EPYC).", "r²SCAN relaxation (5 atoms, 210 k-points, 6 steps): 21 s on 4 vCPUs (AMD EPYC).", "r²SCAN relaxation, 3 runs: from 14 s (5 atoms, 420 k-points, 4 steps) to 49 s (10 atoms, 245 k-points, spin-polarised, 3 steps) on 16 vCPUs, summing to 77 s.", "r²SCAN single point with band energies (5 atoms, 240 k-points, bands at 204 k-points): 9 s on 16 vCPUs (AMD EPYC).", "Together these used 69 vCPU-minutes."]}}